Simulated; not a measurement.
{"formula": "HfV2Ni9", "space_group": "P4/mmm", "property": "altermagnetism and spin splitting", "method": {"name": "r²SCAN", "program": "dft", "known_error": "Its classing of a given order agreed with a second analysis for all 137 antiferromagnets in our tests, so it is as sure as the calculated order and structure."}, "notes": ["The values leave out spin–orbit coupling.", "The remaining notes are on the crystal's structure and ground state.", "r²SCAN can give a metal moments that are too large, or that the real one lacks, and can choose the wrong order."], "values": {"is_altermagnet": false, "largest_spin_moment_within_a_sphere_μB": 1.15}, "structure": {"cell": {"a": 3.596, "c": 10.714}, "sites": [["Hf", "1a", 0, 0, 0], ["V", "2g", 0, 0, 0.3392], ["Ni", "1c", 0.5, 0.5, 0], ["Ni", "2e", 0, 0.5, 0.5], ["Ni", "2h", 0.5, 0.5, 0.3382], ["Ni", "4i", 0, 0.5, 0.1779]], "relaxed_in": "r²SCAN", "starting_structure": "a calculated one from the Alexandria database"}, "ground_state": {"method": "r²SCAN", "program": "dft", "energy_above_hull_meV_per_atom": 70, "magnetic_order": "antiferromagnetic"}, "notes_on_the_results": {"notes": ["In the calculated order, spins are opposed in all of the V–V pairs at 3.45 Å and in all at 3.60 Å. The real crystal's pattern can be another.", "It isn't an altermagnet, since a translation takes one spin's atoms to the other's, which makes the two spins' bands the same at every k-point. None of the orders that were searched is one."]}}